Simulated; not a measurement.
{"formula": "CaYPt", "space_group": "P-62m", "property": "Bader charges", "method": {"name": "r²SCAN, with Bader's analysis of the density", "program": "our DFT code", "known_error": "In our tests on over 100 crystals, our DFT code's and VASP's mean charges of an element differed by 0.01 e in the median, and by about 0.3 e at most, in perchlorates, where our DFT code's match a calculation with all the electrons."}, "notes": ["Sites are numbered by element in the order of the structure's list, and are given only where an element's atoms differ by 0.05 e or more.", "A Bader charge is not an oxidation state: in a salt it's usually smaller, and in an alloy it also counts how the atoms share the space.", "Our own script averages the atoms' charges, and gives any maximum of the density on a bond between two like atoms of a non-metal or metalloid to those atoms.", "Electrons between the atoms, as in an electride, count as an atom's unless the density has a maximum there.", "The values leave out spin–orbit coupling."], "caution": "The crystal's structure or ground state is in some doubt; see the notes after the results.", "values": {"mean_charges_e": {"Ca": 1.32, "Y": 1.43, "Pt": -2.75}, "charges_of_unlike_sites_e": {"Pt1": -3.15, "Pt2": -2.55}, "mean_basin_volumes_Å3": {"Ca": 15.2, "Y": 18.6, "Pt": 43.2}}, "structure": {"cell": {"a": 7.608, "c": 4.611}, "sites": [["Ca", "3f", 0.4114, 0, 0], ["Y", "3g", 0.7426, 0, 0.5], ["Pt", "1a", 0, 0, 0], ["Pt", "2d", "1/3", "2/3", 0.5]], "relaxed_in": "r²SCAN", "starting_structure": "a calculated one from the Alexandria database"}, "ground_state": {"method": "r²SCAN", "program": "our DFT code", "energy_above_hull_meV_per_atom": 71, "magnetic_order": "ferromagnetic", "kind_of_order_is_decided_in_this_method": false}, "notes_on_the_results": {"notes": ["The remaining notes are on the crystal's structure and ground state.", "Another structure of this formula, one from OQMD in space group Pnma, lies 60 meV per atom below the crystal.", "The magnetic order is undecided, since the lowest states are too close to rank with confidence. DFT often gives a metal weak moments that the real one lacks, so this one's may not be real."]}, "run_times": {"this_property": ["Our DFT code, r²SCAN single point with Bader charges (9 atoms, 539 k-points, spin-polarised): 4.1 min on 4 vCPUs (Intel Xeon)."]}}